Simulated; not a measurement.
{"formula": "Ce2Ir2Pb", "space_group": "P4/mbm", "property": "Mössbauer parameters", "of": {"nucleus": "193Ir"}, "method": {"name": "r²SCAN", "program": "dft", "known_error": "These runs use's own PAW data, which differ from the ground state's."}, "notes": ["Spin–orbit coupling is left out, which can move the gradients at and beside Ce, Ir and Pb. In our tests it moved some heavy elements' by next to nothing, and Bi's in Bi₂Se₃ by over half.", "The remaining notes are on the crystal's structure and ground state.", "r²SCAN leaves the 4f electron of trivalent Ce at the Fermi level, which can make an insulator a metal. A partly filled 4f shell has several states in r²SCAN, and a calculation can end in one that is up to 0.1 eV per atom above the lowest."], "values": {"sites": {"Ir": {"isomer_shift_mm_per_s": 2.03, "quadrupole_splitting_mm_per_s": 4.21, "Vzz_1e21_V_per_m2": 26.8, "asymmetry": 0.34, "Vzz_axis": "along c"}}}, "structure": {"cell": {"a": 7.785, "c": 3.664}, "sites": [["Ce", "4g", 0.1707, 0.6707, 0], ["Ir", "4h", 0.3682, 0.8682, 0.5], ["Pb", "2b", 0, 0, 0.5]], "relaxed_in": "r²SCAN", "starting_structure": "a calculated one from the Alexandria database"}, "ground_state": {"method": "r²SCAN", "program": "dft", "energy_above_hull_meV_per_atom": 3, "magnetic_order": "none"}, "notes_on_the_results": {"notes": ["The parameters are for atoms at rest. Velocities are for the γ ray of 73 keV. The splitting has the sign of eQVzz, for the ground level's tabulated quadrupole moment Q of +751 mb (Stone, IAEA, INDC(NDS)-0833, 2021).", "By Löwdin's projections in the DFT code, Ir's d orbitals hold 8.04 electrons, and dxy + dx²−y² − (dxz + dyz)/2 − dz² is −0.01, with z along the axis of Vzz. These counts move charge from anions to cations, so they compare only between sites with like neighbours, and to about 0.03 electron. A positive imbalance makes Vzz more positive, but uneven p orbitals, which aren't counted, often outweigh it.", "The isomer shift is against Ir metal, from the density at the nucleus by a straight line that is fitted to the measured shifts of 7 sites. So few sites make the known error itself unsure, and five of them are complex ions, which we calculated in salts of our own choice."]}, "run_times": {"this_property": ["r²SCAN single point with electric field gradients (10 atoms, 1,782 k-points): 2.0 min on 4 vCPUs (Intel Xeon).", "r²SCAN single point with electric field gradients on a coarser k-mesh as a check (10 atoms, 768 k-points): 2.1 min on 4 vCPUs (Intel Xeon).", "r²SCAN single point (10 atoms, 400 k-points): 1.7 min on 4 vCPUs (Intel Xeon).", "Together these used 23 vCPU-minutes."]}}